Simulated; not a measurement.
{"formula": "ScInS3", "space_group": "Cmc2_1", "property": "self-trapping of a carrier as a small polaron", "of": {"carrier": "electron"}, "method": {"name": "r²SCAN+rVV10 supercell at one k-point, searched from several distortions in PBEsol, with the carrier's self-interaction avoided by taking its energy from an orbital of the distorted, neutral cell and its forces from a run with a twentieth of it, and corrected for the cell's size", "program": "VASP 6.6.1, with our DFT code for the permittivities, and pydefect 0.10.1 for the correction", "known_error": "In 34 cases in oxides and halides, of which only three were free holes, it agreed with measurement on whether a carrier traps itself."}, "notes": ["A starting distortion around a single atom was calculated for Sc and In, and for no other element.", "Only a few of the crystal's bonds and sites were distorted, so a trap elsewhere isn't ruled out.", "The remaining notes are on the crystal's structure and ground state.", "The gap in r²SCAN+rVV10 is typically 20 to 30% too narrow, by our tests."], "caution": "Some of these results are doubtful; see the notes after them.", "structure": {"cell": {"a": 3.87, "b": 19.009, "c": 6.332}, "sites": [["Sc", "4a", 0, 0.1698, 0], ["In", "4a", 0, 0.3897, 0.0615], ["S", "4a", 0, 0.0602, 0.7466], ["S", "4a", 0, 0.2738, 0.2669], ["S", "4a", 0, 0.3924, 0.682]], "relaxed_in": "r²SCAN+rVV10", "starting_structure": "a calculated one from the Alexandria database"}, "values": {"trapping_energy_eV": 0.0}, "ground_state": {"method": "r²SCAN+rVV10", "program": "our DFT code", "energy_above_hull_meV_per_atom": 52, "magnetic_order": "none"}, "notes_on_the_results": {"notes": ["The supercell has 50 atoms, and its images lie 10.0 Å apart. In that cell, at one mean-value k-point, away from Γ, VASP relaxed three starting distortions with PBEsol, and then with r²SCAN+rVV10 the lowest that stayed localised and the likeliest that didn't. In r²SCAN+rVV10, at that k-point, the undistorted cell's lowest empty orbital is 72% on Sc, 19% on In and 9% on S, counting only what lies within spheres about the atoms, which would miss much of it if it is s-like.", "No self-trapped electron was found. Held on and around one In (one with 4 S neighbours), it costs 0.10 eV more than a free electron at the conduction-band bottom, and is on the verge of spreading out. So the trapping energy is given as 0, though that cost is within this method's error. A large polaron, wider than the cell, isn't ruled out."]}, "run_times": {"this_property": ["Our DFT code, r²SCAN single point, 2 runs (10 atoms): 6 s (36 k-points) and 12 s (200 k-points) on 4 vCPUs (AMD EPYC).", "Our DFT code, r²SCAN single point with band energies, 2 runs (10 atoms, 36 k-points): 6 s (bands at 14 k-points) and 23 s (bands at 62 k-points) on 4 vCPUs (AMD EPYC).", "Our DFT code, r²SCAN DFPT Γ-point phonons, permittivity and Born charges with their ground state (10 atoms, 60 k-points, further k-points of its own for the field's response): 54 s on 16 vCPUs (AMD EPYC).", "pydefect, finite-size charge corrections, 3 runs: 2 to 4 s each on 4 vCPUs (AMD EPYC), summing to 9 s."]}}